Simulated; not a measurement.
{"film": "amorphous Zn₂SiO₄", "guest": "Fe", "method": "Plane-wave PAW DFT in our DFT code, at Γ, in fixed periodic cells with one added atom of the guest. Many starts were proposed by a learned potential, and r²SCAN found every structure here, with a cutoff of 330 eV, coarse grids and a held total spin. Energies are single points at those structures, with a free spin and the program's search for lower electronic states, in r²SCAN, r²SCAN+rVV10 and PBEsol at 570 eV, and in HSE06 and DD-PBE0 at 510 eV. (The cutoffs are smooth, and the program's warnings quote their upper ends, 10% higher.) Another method may prefer another site, spin or path than r²SCAN's. DD-PBE0 is PBE0 with 1/ε∞ of exact exchange, here 0.32. A full shell with a wide gap was tested for a magnetic state only in r²SCAN. There is no spin–orbit coupling, and no thermal or zero-point term. A cell's highest filled and lowest empty Kohn–Sham levels are given where they lie at the guest, shifted for its images, which can put them outside the gap.", "cells": "The film is modelled by 5 periodic cells, with no surface, which were chosen from 8 for a low energy and a wide gap. They were quenched from the melt, with springs to keep hot anions from pairing: 5 by the learned potential NEP89, under 1 GPa, at a median of about 8 K/ps. The learned potential PET-MAD-S 1.6 then annealed each briefly and kept whichever of 320 or more local disturbances lowered it, and r²SCAN+rVV10 relaxed it to zero stress. This record uses 2 of them.", "check_against_measurements": "We found no measured energy of solution or charge level to check these against. Ten ions' bonds in silica, two silicate glasses and As₂Se₃ were a mean of 3.7% from those in X-ray absorption, and mostly too long, which missed our mark of 3%. The measured ions have compensating charges nearby, which these lack, and six are in a glass of another composition.", "known_errors": "Cells scatter by a median 0.14 eV, and in 10 trials another seed's first search moved the stablest energy by a mean of 0.15 eV (each about 6% of a typical one), and at worst by 0.65 eV. In cells four times as large, 9 energies at charge +1 moved by a mean of 0.02 eV (about 1%), 16 at +2 by 0.10 eV (2%), and 10 at higher charges by 0.25 eV (5%), and at worst by 0.53 eV. About a tenth of charged sites have a potential that is centred away from the guest, and can be further off. VASP's r²SCAN, at the same structures, differed from 21 energies of solution by a mean of 0.04 eV (1.5%). A search twice as hard found a site over 0.1 eV lower for 16 of 81 charges, and ended that much higher for 3. Real films have rarer and deeper sites, and other defects, than a few small cells do, and their density may differ.", "film_alone": {"atoms_in_a_cell": {"O": 64, "Si": 16, "Zn": 32}, "density_g_per_cm3": 4.56, "r²SCAN_permittivity_at_Γ_as_a_median_of_three_cells": {"static": 9.92, "optical": 3.15}, "gap_at_Γ_eV": {"r²SCAN": 2.85, "r²SCAN+rVV10": 2.79, "PBEsol": 2.27, "HSE06": 4.15, "DD-PBE0": 5.62}}, "definitions": "An energy of solution is that of moving one atom from its own crystal (ferromagnetic bcc Fe, relaxed in each semilocal method on a dense mesh), or from the vacuum, to the lowest site found in a cell. Any electrons go to or from the middle of that method's gap. A real contact sets another Fermi level, and each eV higher adds the charge × 1 eV, so a negative energy needn't mean that the metal dissolves. A charge is the whole cell's, and needn't be the guest's oxidation state. Its images are corrected by Kumagai and Oba's scheme. Charges from −1 to +3 were tried. A learned potential relaxed over 100 starts in a cell, in its voids and its bonds, and at each charge r²SCAN relaxed the lowest few and some others. In cell 1 r²SCAN also started from low sites found there for Ni, Zn and Mo. In cell 2 r²SCAN also started from low sites found there for Ir, Pt and Au. The guest replaces no atom, so a slow reaction with the film could end lower. A charge has values only if r²SCAN leaves no loose electron, hole or spin in the film in at least half of the cells, though the film's own bonds may take up or give a pair of electrons. A level under 0 or over the gap lies in a band. Two of the film's atoms count as bonded up to 0.33 Å over their covalent radii's sum, unless both are Si, Ge, B or P and they share two or more N, O or C neighbours. A bond is listed as broken or made only if their distance also changes by over 0.5 Å, and a metal's contacts with metals, Si or Ge aren't listed.", "references'_moments_μB": {"the_free_atom": 4.0, "an_atom_of_its_crystal": {"r²SCAN": 2.6, "r²SCAN+rVV10": 2.6, "PBEsol": 2.1}}, "methods_agree_on": {"the_stablest_charge": false, "the_sign_from_its_crystal": true, "the_sign_from_the_free_atom": true}, "charges_with_no_value": {"−1": "In r²SCAN an electron lies in the film, away from the guest, in most or all of the cells.", "+1": "In r²SCAN an electron lies in the film, away from the guest, in most or all of the cells."}, "doubts": ["Some of these results are doubtful; see the notes after them."], "notes_on_the_results": {"doubts": ["At charge 0 in cell 2, in r²SCAN, r²SCAN+rVV10, PBEsol, HSE06 and DD-PBE0, an electron lies in the film, away from the guest.", "At charge 0 in cell 2, the program questions the state or energy in HSE06 and DD-PBE0 (gap_may_close).", "At charge 0, the cells' sites rank quite differently in DD-PBE0 than in r²SCAN, so the mean there is probably too high, and its levels unsure."]}, "run_times": ["the guest's starting places, by geometry alone, 2 runs: 6 s each on 4 vCPUs (AMD EPYC 9755).", "relaxations with a learned potential, and not DFT, 20 runs (113 atoms): 6 to 23 s each on one shared H100.", "relaxations at each charge, in r²SCAN at the searches' cutoff, in our DFT code, 2 runs (113 atoms): 284 to 294 s each on one H100.", "relaxations at each charge, in r²SCAN at the searches' cutoff, in our DFT code, 13 runs (113 atoms): 913 to 2,543 s each on 4 vCPUs (AMD EPYC 9755).", "relaxations of the film with the guest taken out, in r²SCAN at the searches' cutoff, in our DFT code, 10 runs (112 atoms): 186 to 631 s each on 4 vCPUs (AMD EPYC 9755).", "single points in r²SCAN, with the search for lower states, in our DFT code, 10 runs (112 atoms): 113 to 369 s each on 8 vCPUs (AMD EPYC 9755).", "single points in r²SCAN, then r²SCAN+rVV10, then PBEsol, with the search for lower states, in our DFT code, 12 runs (112 to 113 atoms): 65 to 532 s each on 8 vCPUs (AMD EPYC, AMD EPYC 9755).", "single points in HSE06, then DD-PBE0, with the search for lower states, in our DFT code, 2 runs (112 atoms): 13 to 15 s each on one H200.", "single points in HSE06, then DD-PBE0, with the search for lower states, in our DFT code, 10 runs (113 atoms): 29 to 55 s each on one H100.", "the free atom in r²SCAN, in our DFT code (1 atoms): 56 s on 8 vCPUs (AMD EPYC).", "the free atom in r²SCAN+rVV10, in our DFT code (1 atoms): 90 s on 8 vCPUs (AMD EPYC).", "the free atom in PBEsol, in our DFT code (1 atoms): 75 s on 8 vCPUs (AMD EPYC).", "the free atom in HSE06, in our DFT code (1 atoms): 60 s on 8 vCPUs (AMD EPYC).", "the free atom in DD-PBE0, in our DFT code (1 atoms): 128 s on 8 vCPUs (AMD EPYC 9755).", "the guest's own crystal, relaxed in r²SCAN, in our DFT code (1 atoms): 8 s on 8 vCPUs (AMD EPYC).", "the guest's own crystal, relaxed in r²SCAN+rVV10, in our DFT code (1 atoms): 10 s on 8 vCPUs (AMD EPYC).", "the guest's own crystal, relaxed in PBEsol, in our DFT code (1 atoms): 7 s on 8 vCPUs (AMD EPYC)."]}